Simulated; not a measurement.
{"formula": "PtInF6", "space_group": "C2/m", "property": "refractive index and optical absorption", "method": {"name": "r²SCAN+rVV10 by independent particles, moved to HSE06's gap, without excitons, local fields, phonons or spin–orbit coupling", "program": "dft", "known_error": "We have no test on magnets, and in our tests on 54 other crystals with direct gaps over 1.2 eV, it missed the refractive index measured below the gap by 3% on average."}, "notes": ["In a magnet one shift for all transitions is crude, and those within an ion's own shell, which colour many such crystals, are missing. Local fields would lower the index and the absorption most for light polarised perpendicular to its layers. In our tests on four layered semiconductors, that index less the one within the layers was 0.2 to 0.6 too high, so a large birefringence may be half the real one, and a small one many times too small or of the wrong sign. If p, d or f levels of Pt form a band edge, spin–orbit coupling mixes them, which can brighten a weak or forbidden transition, though not one that parity forbids, and can shrink the spread between polarisations.", "Spin–orbit coupling, which is left out, may change the gap and this spectrum.", "The onsets share the error of HSE06's gap. In our one test on a magnet of a 4d or 5d metal HSE06's gap was about 2 eV wider than the measured one, and in 44 magnetic insulators of 3d metals it missed by 0.7 eV on average.", "Coordinates of k are in the reciprocal axes of the conventional cell.", "The remaining notes are on the crystal's structure and ground state.", "Without a U, the gap in r²SCAN+rVV10 of a compound with moments on an open d shell can be several times too narrow.", "With spin–orbit coupling a gap in r²SCAN+rVV10 is usually too narrow, so it needn't be nearer the real one than the gap without.", "The magnetic orders were compared without spin–orbit coupling, which is strong on Pt, and can change which is lowest.", "r²SCAN+rVV10 can choose the wrong magnetic order, or give one to a crystal that really has none."], "caution": "Some of these results are doubtful; see the notes after them.", "structure": {"cell": {"a": 5.321, "b": 8.147, "c": 5.301, "beta": 105.05}, "sites": [["Pt", "2a", 0, 0, 0], ["In", "2d", 0, 0.5, 0.5], ["F", "4i", 0.2753, 0, 0.7499], ["F", "8j", 0.2235, 0.1581, 0.2435]], "relaxed_in": "r²SCAN+rVV10", "starting_structure": "a calculated one from the Alexandria database"}, "values": {"refractive_index_at_long_wavelengths": 1.67, "electronic_permittivity": 2.8, "refractive_index_at_589_nm": 1.7, "refractive_index_at_589_nm_by_polarisation": {"along b": 1.62, "at 43° from a": 1.74, "at 28° from c": 1.75}, "birefringence_at_long_wavelengths": 0.111, "birefringence_at_589_nm": 0.133, "abbe_number": 31, "onset_of_direct_absorption_at_1_per_μm_eV": 4.18, "onset_above_band_gap_eV": 1.36, "onset_of_direct_absorption_at_10_per_μm_eV": 4.43, "direct_absorption_at_589_nm_per_μm": 0, "efficiency_of_an_ideal_solar_cell_0.5_μm_thick_by_direct_absorption_percent": 0.6}, "ground_state": {"method": "r²SCAN+rVV10", "program": "dft", "energy_above_hull_meV_per_atom": 133, "magnetic_order": "ferromagnetic", "kind_of_order_is_decided_in_this_method": false}, "notes_on_the_results": {"notes": ["Every transition is moved up by 1.53 eV, which makes the least direct gap 3.27 eV, as in HSE06. The band gap in HSE06 is 2.83 eV, and without a phonon or the flip of a spin nothing is absorbed between the two.", "The transition across r²SCAN+rVV10's least direct gap, at a point near k = (0.19, 1, 0.29), is forbidden or nearly so: its Kane energy 2|p|²/m is under 0.01 eV. No transition at that point up to 3.0 eV higher has a mean Kane energy of 1 eV.", "Direct absorption that is under 1 per μm, but can still matter in a thick piece, begins at the least direct gap of 3.27 eV.", "Some polarisation reaches 1 per μm at 3.32 eV, but from 3.50 to 4.16 eV none does, and only at 4.20 eV do they all. The first polarisation lies at 5° from a and the last at 28° from a, 32° apart. In between, the strongest absorption falls back to 0.00 per μm, at 3.81 eV.", "Up to 10 eV, the mean ε₂, smoothed by 0.1 eV, has peaks of 1.3 at 4.6 eV, 1.1 at 6.1 eV, 2.6 at 7.0 eV and 4.0 at 8.7 eV.", "Sunlight (AM1.5G) offers 2.9 mA/cm² above the band gap of 2.83 eV, of which a film 500 nm thick on a mirror, with no reflection at its front, absorbs 0.3 by direct transitions. With only the radiative loss of a perfect absorber with that gap, a film's efficiency would be 0.6%.", "A weaker band lies below the main absorption, and the onset at 1 per μm may be either's.", "The remaining notes are on the crystal's structure and ground state.", "The magnetic order is undecided, since the lowest states are too close to rank with confidence."]}, "run_times": {"this_property": ["HSE06 single point with band energies (8 atoms, 64 k-points, bands at 2 k-points, spin-polarised): 19 s on 16 vCPUs (Intel Xeon).", "r²SCAN+rVV10 single point with independent-particle optics (8 atoms, 360 k-points, 67 bands, k·p interpolation between the k-points, spin-polarised): 40 s on 16 vCPUs (Intel Xeon).", "r²SCAN+rVV10 single point with independent-particle optics (8 atoms, 360 k-points, 1 k-point for the optics, 18 empty bands, spin-polarised): 27 s on 16 vCPUs (Intel Xeon).", "Together these used 23 vCPU-minutes."]}}